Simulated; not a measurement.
{"formula": "CaHfRh2", "space_group": "P4/mmm", "property": "relaxed structure and formation energy", "method": {"name": "r²SCAN", "program": "dft", "known_error": "On alloys and other crystals with few anions or none in our tests, it missed measured formation enthalpies by 0.05 eV per atom and volumes by 1.5% on average. Its competing phases and elements may have used one too. Put on one zero, their energies agreed within 0.13 meV per atom in nine of ten, but about one magnetic run in fifty ended in another state."}, "notes": ["A learned potential took the relaxation's first steps, and DFT finished it. No distortion of lower symmetry was looked for, except any that an order of spins or orbitals brings, so the crystal may be unstable against one.", "The values with spin–orbit coupling rest on a further run, with no atom moved. All the others leave it out.", "The hull is built from a list of measured and predicted phases of these elements, in the same method. Most of those were relaxed by a learned potential and then loosely by DFT, which in a few left the potential's cell as it was.", "In our tests the cohesive energies of 22 transition metals missed by 0.4 eV per atom on average, and a compound carries its elements' errors in proportion.", "The states at the Fermi level are averaged over about 0.1 eV.", "The formation energy is relative to fcc Ca, hcp Hf and fcc Rh."], "structure": {"cell": {"a": 3.248, "c": 7.035}, "sites": [["Ca", "1a", 0, 0, 0], ["Hf", "1b", 0, 0, 0.5], ["Rh", "2h", 0.5, 0.5, 0.2861]], "relaxed_in": "r²SCAN", "before_relaxation": {"source": "a calculated one from the Open Quantum Materials Database", "space_group": "P4/mmm", "cell": {"a": 3.263, "c": 7.05}, "sites": [["Ca", "1a", 0, 0, 0], ["Hf", "1b", 0, 0, 0.5], ["Rh", "2h", 0.5, 0.5, 0.2861]]}}, "values": {"formation_energy_eV_per_atom": -0.776, "energy_above_hull_meV_per_atom": 0, "cohesive_energy_eV_per_atom": 5.61, "band_gap_eV": 0.0, "states_at_fermi_level_per_eV_per_atom": 0.36, "unenhanced_sommerfeld_coefficient_mJ_per_K2_per_mol_of_atoms": 0.85, "density_g_per_cm3": 9.5, "volume_Å3_per_atom": 18.55, "magnetic_order": "none", "formation_energy_with_spin_orbit_eV_per_atom": -0.778, "band_gap_with_spin_orbit_eV": 0.0, "states_at_fermi_level_with_spin_orbit_per_eV_per_atom": 0.36, "dimensions_of_bonding": 3, "is_polar": false, "nearest_neighbours_Å": {"Hf–Rh": 2.75, "Ca–Rh": 3.05}, "neighbours": {"Ca": "8 Rh at 3.05 Å and 4 Ca at 3.25 Å", "Hf": "8 Rh at 2.75 Å and 4 Hf at 3.25 Å", "Rh": "4 Hf at 2.75 Å, 5 Rh (1 at 3.01 and 4 at 3.25 Å) and 4 Ca at 3.05 Å"}, "shortest_distances_of_other_pairs_Å": {"Ca–Hf": 3.52}, "lowest_mixture_of_other_formulas": [{"formula": "Hf3Rh5", "space_group": "Pbam", "share_of_atoms": 0.545, "formation_energy_eV_per_atom": -0.945, "structure_is_from": "the Materials Project"}, {"formula": "Ca5Rh2", "space_group": "C2/c", "share_of_atoms": 0.318, "formation_energy_eV_per_atom": -0.333, "structure_is_from": "Alexandria"}, {"formula": "CaHf2Rh3", "space_group": "P4/mmm", "share_of_atoms": 0.136, "formation_energy_eV_per_atom": -0.843, "structure_is_from": "OQMD"}], "energy_above_that_mixture_meV_per_atom": -40}, "notes_on_the_results": {"notes": ["Learned potentials relaxed some other structures of this formula and put them higher, and DFT didn't calculate them. The nearest is in space group Fm-3m, and is estimated to lie about 145 meV per atom higher.", "The relaxed crystal is itself among the listed phases, one from OQMD.", "No lower state came from starting with parallel spins."]}, "run_times": {"relaxation_and_ground_state": ["The learned potential PET-MAD, first guess at the structure, which DFT may not use (4 atoms): 11 s on 4 vCPUs (Intel Xeon).", "r²SCAN single point, 4 runs (4 atoms): from 6 s (432 k-points, light settings) to 10 s (432 k-points, spin-polarised, light settings) on 4 vCPUs (AMD EPYC), summing to 34 s.", "r²SCAN relaxation (4 atoms, 512 k-points, 5 steps): 18 s on 4 vCPUs (AMD EPYC).", "r²SCAN relaxation (4 atoms, 2,800 k-points, 6 steps): 12 s on 16 vCPUs (AMD EPYC).", "r²SCAN single point with band energies (4 atoms, 576 k-points, bands at 270 k-points): 12 s on 4 vCPUs (AMD EPYC).", "r²SCAN single point with density of states (4 atoms, 2,000 k-points): 15 s on 4 vCPUs (AMD EPYC).", "r²SCAN+SOC single point with density of states (4 atoms, 2,000 k-points): 18 s on 16 vCPUs (AMD EPYC).", "Together these used 14 vCPU-minutes."]}}